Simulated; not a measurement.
{"formula": "Fe3(P2O7)2", "space_group": "P2_1/c", "property": "refractive index and optical absorption", "method": {"name": "r²SCAN+U by independent particles, moved to HSE06's gap, without excitons, local fields, phonons or spin–orbit coupling", "program": "dft", "known_error": "We have no test on magnets, and in our tests on 54 other crystals with direct gaps over 1.2 eV, it missed the refractive index measured below the gap by 3% on average."}, "notes": ["Those differ slightly, which adds to the error of any difference between the runs, and can by itself fail a check.", "In a magnet one shift for all transitions is crude, and those within an ion's own shell, which colour many such crystals, are missing.", "The onsets share the error of HSE06's gap. In our tests on 44 magnetic insulators of 3d metals, HSE06 missed the measured gap, mostly an edge of absorption, by 0.7 eV on average, and was usually too wide.", "The remaining notes are on the crystal's structure and ground state.", "In our tests on oxides, the gap in r²SCAN with a U missed measured ones by 0.5 eV on average, and was about as often too wide as too narrow.", "r²SCAN+U can choose the wrong magnetic order, or give one to a crystal that really has none."], "caution": "Some of these results are doubtful; see the notes after them.", "values": {"refractive_index_at_long_wavelengths": 1.84, "electronic_permittivity": 3.38, "refractive_index_at_589_nm": 1.82, "refractive_index_at_589_nm_by_polarisation": {"along b": 1.74, "perpendicular to the bc plane": 1.84, "along c": 1.88}, "birefringence_at_long_wavelengths": 0.069, "birefringence_at_589_nm": 0.141, "abbe_number": null, "onset_of_direct_absorption_at_1_per_μm_eV": 1.51, "onset_above_band_gap_eV": 0.0, "onset_of_direct_absorption_at_10_per_μm_eV": 1.51, "direct_absorption_at_589_nm_per_μm": 0, "efficiency_of_an_ideal_solar_cell_0.5_μm_thick_by_direct_absorption_percent": 12.0}, "structure": {"cell": {"a": 7.198, "b": 7.792, "c": 9.363, "beta": 110.41}, "sites": [["Fe", "2a", 0, 0, 0], ["Fe", "4e", 0.1961, 0.1311, 0.533], ["P", "4e", 0.1175, 0.7111, 0.8038], ["P", "4e", 0.4049, 0.0542, 0.2948], ["O", "4e", 0.0115, 0.2184, 0.8652], ["O", "4e", 0.0382, 0.5767, 0.8915], ["O", "4e", 0.1532, 0.6224, 0.3867], ["O", "4e", 0.2767, 0.1369, 0.1431], ["O", "4e", 0.3188, 0.6353, 0.7967], ["O", "4e", 0.3808, 0.1517, 0.4268], ["O", "4e", 0.381, 0.5206, 0.1871]], "relaxed_in": "r²SCAN+U (U = 2.5 eV on Fe)", "starting_structure": "a calculated one from the Materials Project"}, "ground_state": {"method": "r²SCAN+U", "program": "dft", "energy_above_hull_meV_per_atom": 22, "magnetic_order": "antiferromagnetic"}, "notes_on_the_results": {"notes": ["Every transition is moved up by 0.50 eV, which makes the least direct gap 1.51 eV, as in HSE06. That is also its band gap.", "The transition across r²SCAN+U's least direct gap is weak: its Kane energy 2|p|²/m is 0.04 eV, as a mean over polarisations. That is summed over the 2 transitions within about 0.03 eV of the lowest. No transition at that point up to 3.0 eV higher has a mean Kane energy of 1 eV. But absorption is strong just above that gap, so the transition across the least direct gap doesn't describe the edge.", "Some polarisation reaches 1 per μm at 1.51 eV, but from 1.79 to 2.24 eV none does, and only at 2.65 eV do they all. The first polarisation lies at 3° from b and the last at 8° from a, 84° apart. In between, the strongest absorption falls back to 0.00 per μm, at 1.93 eV.", "Up to 9 eV, the mean ε₂, smoothed by 0.1 eV, has peaks of 0.22 at 2.7 eV, 1.7 at 3.5 eV and 1.5 at 5.2 eV.", "The mean index rises by 0.1686 from 656 to 486 nm, for an Abbe number of 4.9, which doesn't count, since the crystal absorbs at or near those wavelengths.", "Sunlight (AM1.5G) offers 28.8 mA/cm² above the band gap of 1.51 eV, of which a film 500 nm thick on a mirror, with no reflection at its front, absorbs 11.0. With only the radiative loss of a perfect absorber with that gap, a film's efficiency would be 12.0%.", "A weaker band lies below the main absorption, and the onset at 1 per μm may be either's.", "The remaining notes are on the crystal's structure and ground state.", "The crystal lies 22 meV per atom above another structure of this formula, one from the Materials Project in space group Pnma."]}, "run_times": {"this_property": ["HSE06 single point with band energies (84 atoms, 9 k-points, bands at 2 k-points, spin-polarised): 2.2 min on 32 vCPUs (AMD EPYC).", "PBEsol+U single point, 2 runs (84 atoms, 3 k-points, spin-polarised): 25 to 26 s each on 4 vCPUs.", "PBEsol+U search for the lowest filling of the orbitals (84 atoms, 3 k-points, spin-polarised, light settings): 1.9 min on 4 vCPUs (Intel Xeon 6975P-C).", "HSE06 single point with band energies (84 atoms, 9 k-points, bands at 2 k-points, spin-polarised): 38 min on 32 vCPUs (AMD EPYC).", "r²SCAN+U single point with independent-particle optics (84 atoms, 48 k-points, 12-point k-mesh for the optics, 587 bands, k·p interpolation between the k-points, spin-polarised): 4.0 min on 16 vCPUs (AMD EPYC).", "r²SCAN+U single point with independent-particle optics (84 atoms, 48 k-points, 1 k-point for the optics, 163 empty bands, spin-polarised): 15 min on 16 vCPUs (AMD EPYC).", "Together these used 26 vCPU-hours."]}}